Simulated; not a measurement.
{"formula": "CsRhTeO6", "space_group": "P312", "property": "magnetic ordering temperature, exchange couplings and magnons", "method": {"name": "r²SCAN fit to collinear orders' energies, with a classical Monte Carlo", "program": "The DFT code and UppASD 6.0.2", "known_error": "On insulators in our tests, it came within a quarter of the measured ordering temperature for 8 of 17, and was mostly too high."}, "notes": ["These values belong to the calculated collinear order, which may well not be the real one, and another order would have others.", "The couplings are from the energies of collinear orders, with the relaxed crystal held. 16 runs were made, in cells of up to 36 atoms. The k-meshes have 30 to 75 points.", "The Curie–Weiss temperature is much rougher than an ordering temperature, and can have the wrong sign where couplings compete.", "A coupling's neighbours are the number of such pairs that an atom of its first site has, on average.", "With the same couplings, quantum spins S would have mean-field and Curie–Weiss temperatures (S + 1)/S times as large as these classical ones.", "The values leave out spin–orbit coupling.", "The remaining notes are on the crystal's structure and ground state.", "The magnetic orders were compared without spin–orbit coupling, which is strong on Rh, and can change which is lowest.", "r²SCAN can choose the wrong magnetic order, or give one to a crystal that really has none."], "caution": "Some of these results are doubtful; see the notes after them.", "values": {"neel_temperature_K": null, "mean_field_temperature_K": null, "curie_weiss_temperature_K": -18, "model_keeps_the_order": null, "magnon_bandwidth_meV": null, "mean_spins_with_what_they_induce_μB": {"Rh": 2.0}, "chief_couplings": [{"pair": "Rh–Rh", "distance_Å": 5.21, "neighbours": 6, "spins": "67% opposed", "J_meV": -0.54}, {"pair": "Rh–Rh", "distance_Å": 8.56, "neighbours": 6, "spins": "67% opposed", "J_meV": -0.12}, {"pair": "Rh–Rh", "distance_Å": 9.02, "neighbours": 6, "spins": "67% opposed", "J_meV": -0.1}]}, "structure": {"cell": {"a": 5.208, "c": 6.8}, "sites": [["Cs", "1a", 0, 0, 0], ["Rh", "1d", "1/3", "2/3", 0.5], ["Te", "1f", "2/3", "1/3", 0.5], ["O", "6l", 0.3912, 0.0018, 0.6626]], "relaxed_in": "r²SCAN", "starting_structure": "a calculated one from the Alexandria database"}, "ground_state": {"method": "r²SCAN", "program": "dft", "energy_above_hull_meV_per_atom": 28, "magnetic_order": "antiferromagnetic"}, "notes_on_the_results": {"notes": ["They are fitted to E = −Σ J e·e over pairs of unit vectors, so a positive J favours parallel spins. There are 5 couplings, out to 9.0 Å, which take in those of longer bonds. Of the couplings, 2 are too small to tell from none, and taken as none. The fit misses the energies by 0.10 meV per spin, where those energies span 3.1 meV per spin. So large a misfit could hide weak couplings that matter, so the results are rough.", "All of one atom's couplings add up to: Rh +1.51 meV. In such a sum each counts as positive where it favours this order. In the model, parallel spins lie 3.0 meV per spin above this order, with the structure held.", "Cooled in UppASD, the model ends in a spiral or canted state, 0.12 meV per spin below this order. That gain is 13.6% of the cooled state's energy. In that state the Rh–Rh pairs at 5.21 Å that are parallel in this order have a mean cosine of −0.50, and the Rh–Rh pairs at 5.21 Å that are opposed in this order have a mean cosine of −0.50. The gain is under twice what the fit misses its own energies by, so it doesn't show which state is really lower.", "In a classical Monte Carlo (UppASD) the cooled state orders at 3.0 K, against 6.8 K in mean field. Since that state isn't the collinear order that was calculated, neither of its temperatures is given as a value.", "The remaining notes are on the crystal's structure and ground state.", "Without a U, the gap in r²SCAN of a compound with moments on an open d shell can be several times too narrow."]}, "run_times": {"this_property": ["r²SCAN single point, 14 runs (spin-polarised): from 13 s (18 atoms, 72 k-points) to 53 s (36 atoms, 36 k-points) on 16 vCPUs (Intel Xeon), summing to 7.5 min.", "r²SCAN single point, 2 runs (18 atoms, 75 k-points, spin-polarised): 22 to 24 s each on 4 vCPUs (Intel Xeon).", "UppASD, classical Heisenberg Monte Carlo temperature scan with the model's ground state (2 spins and 18 couplings per cell, supercells of some thousands of spins): 43 s on 16 vCPUs (AMD EPYC).", "Together these used 2.2 vCPU-hours."]}}